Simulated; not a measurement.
{"formula": "Pd2PtAu8", "space_group": "C2/m", "property": "optical response and colour of a metal", "method": {"name": "r²SCAN", "program": "dft", "known_error": "In our tests on 21 metals, its reflectance near 633 nm missed the measured one by 4 percentage points in the median, but by 19 to 28 in copper, TiN and AuAl₂, and in an earlier test by 38 in VN."}, "notes": ["The spectrum is that of independent particles, without local fields or spin–orbit coupling. The free electrons' damping isn't calculated, but taken as 0.1 eV. The transitions between bands are smeared by 0.1 eV, and their lifetimes, which would smooth peaks and dips, are left out.", "A reflectance is a flat surface's at normal incidence, and the colour is that of its mirror reflection in daylight. They and ε are means over polarisations. The film is free-standing and has that mean ε, and the sunlight is AM1.5G. The sphere is far smaller than the wavelength, and a value for a range is a mean over photon energy.", "r²SCAN puts the filled d bands of Au too high, so any transitions from them begin too low, in a true metal by some tenths of an eV.", "The lowest plasmon is taken as the first energy at which ε₁ rises through zero with an ε₂ under 2, or under 5 if that zero is sharp. The strongest peak of energy loss can lie far higher. Over 8 eV ε₁ often grazes zero, so the plasmon can be many eV wide, and another zero could have counted. Its energy hasn't been tested against measurement."], "structure": {"cell": {"a": 14.613, "b": 4.09, "c": 6.4, "beta": 105.17}, "sites": [["Pd", "4i", 0.2732, 0, 0.3635], ["Pt", "2a", 0, 0, 0], ["Au", "4i", 0.0933, 0, 0.4549], ["Au", "4i", 0.1816, 0, 0.9096], ["Au", "4i", 0.3614, 0, 0.8131], ["Au", "4i", 0.4546, 0, 0.2697]], "relaxed_in": "r²SCAN", "starting_structure": "a calculated one from the Alexandria database"}, "values": {"unscreened_plasma_energy_of_free_electrons_eV": 6.1, "least_unscreened_plasma_energy_over_polarisations_eV": 5.7, "polarisation_of_plasmon_and_onset": "in the direction in which the crystal conducts best", "lowest_plasmon_eV": 22.61, "interband_onset_eV": null, "reflectance_percent": {"450 nm": 53, "550 nm": 57, "633 nm": 61, "650 nm": 61}, "permittivity_at_633_nm": {"ε1": -7.3, "ε2": 16}, "interband_ε2": {"0.5 eV": 70, "0.75 eV": 22, "1 eV": 17, "1.25 eV": 19, "1.5 eV": 18, "2 eV": 15, "3 eV": 10, "5 eV": 5.0}, "plasmonic_quality_−ε1/ε2_at_633_nm": 0.47, "colour_CIELAB": {"L*": 80, "a*": 1, "b*": 4, "C*": 4}, "sunlight_absorbed_by_an_opaque_piece_percent": 33, "daylight_through_a_10_nm_film_percent": 29, "width_of_hyperbolic_range_eV": 0.0, "absorption_of_a_small_sphere_in_water_um2_per_um3": {"400 to 700 nm": 21, "700 to 1350 nm": 5.3}, "mean_interband_ε2_from_800_to_2500_nm": 25}, "ground_state": {"method": "r²SCAN", "program": "dft", "energy_above_hull_meV_per_atom": 18, "magnetic_order": "none"}, "notes_on_the_results": {"notes": ["The free electrons' plasma energy is 6.10 eV (6.7 at 21° from a, 5.9 at 36° from c and 5.7 along b). The plasmon is given for light polarised in the direction in which the crystal conducts best. That polarisation's ε₁ first rises through zero at 5.23 eV, but with an ε₂ of 4.9 that is too damped to count as a plasmon. With such a loss a zero counts only if its width is under a fifth of its energy, and this one's width is more than that energy. The lowest zero that is sharp, or has little loss, is the plasmon at 22.61 eV.", "For light polarised in the direction in which the crystal conducts best, the ε₂ of the transitions between bands is already over 1 at 0.3 eV, the lowest energy that is looked at, so no onset is given. A clear window, in which it stays under 1 just above the plasmon, is looked for only where the plasmon lies under 5 eV.", "At 633 nm, depending on the polarisation, the reflectance runs from 59 to 62%, a contrast of 3 points.", "The absorption of a small sphere of it in water has no strong, clear peak between 0.5 and 5 eV, but rises to 77 μm² per μm³ by 5 eV. The sphere's plasmon needs ε₁ near −3.5 and a small ε₂.", "From 5.21 eV to 5.38 eV, ε₁ is negative for one polarisation and positive for another. But to count as hyperbolic it has to be larger in size than ε₂ in both, and no such range is 0.05 eV wide. Within that stretch it comes nearest at 5.31 eV, where ε is −0.10 + 4.7i perpendicular to the ab plane and 0.11 + 4.8i along a."]}, "run_times": {"this_property": ["r²SCAN single point with independent-particle optics (11 atoms, 360 k-points, 180-point k-mesh for the optics, 176 bands, k·p interpolation between the k-points): 93 s on 16 vCPUs (AMD EPYC)."]}}